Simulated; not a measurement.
{"material": "amorphous Ga₂O₃", "defect": "P in place of Ga", "method": "These results are calculated by density functional theory, in the hybrid HSE06 unless a key names another functional. The film is modelled by 6 periodic cells, with no surface, which were chosen from 8 for a low energy and a wide gap. First the learned potential PET-MAD-S 1.6 quenched them from the melt at about 50 K/ps, with springs to keep hot anions from pairing. r²SCAN then aged each by keeping whichever of over 100 local disturbances lowered it, and r²SCAN+rVV10 relaxed it to zero stress. Plain r²SCAN then relaxed its atoms once more. Each site is a random Ga atom of a cell. The film only relaxes about the defect, and isn't melted or annealed with it, so an impurity that was there during growth may be bonded otherwise. Our plane-wave PAW DFT code relaxed each charge at fixed volume and spin, first in r²SCAN (500 eV) from distorted starts and from the neighbouring charges' structures, and then in HSE06 (450 eV) from the best of those, at the k-point (¼, ¼, ¼), with Γ too for the band edges. Spin–orbit coupling and zero-point motion are left out. Charged cells have Kumagai and Oba's correction, and vertical levels that of Gake et al., both in our own code, with the film's dielectric constants from perturbation theory in r²SCAN, at Γ in one to three of its cells.", "known_error": "In our tests, mostly on vacancies, H and main-group guests in oxides and nitrides, a site's thermodynamic level in HSE06 moved by 0.05 eV in VASP at the same structures (root mean square), by 0.2 in a cell four times as large, and by 0.2 with 60% more starts, which moved a mean of six sites by 0.1. Most hardly moved, and a few by 1 eV or more. Those starts moved HSE06's vertical levels by 0.4 eV, and formation energies in both HSE06 and r²SCAN by 0.2, apart from two sites in Si₃N₄. Where we compared them, HSE06's gaps of such cells lay from about 1.5 eV under measured ones (SiO₂ and AlN) to about 1 over (Nb₂O₅), so whether a level near an edge is in a real film's gap isn't settled.", "check_against_measurements": "In HSE06, eleven vertical levels in amorphous oxides were 0.9 eV from measured absorption, photoemission and detrapping energies (root mean square), which misses our bar of 0.6, though an absorption also has the attraction that these leave out. The error in a change was 1.2 eV, against 2.1 for predicting none. HSE06's thermodynamic levels in two silicate glasses failed against redox potentials in melts: under 80% of pairs were in order, and changes were worse than predicting none. A melt compensates each charge and these cells don't, and the errors follow the defect's charge, by about 1 eV for each unit.", "definitions": "A level is the Fermi level at which two relaxed charges are equal in energy, whatever barrier lies between them. A vertical level keeps the atoms of its first charge, and has no attraction between electron and hole. Each method's edges are its own highest filled and lowest empty levels of the same cell with nothing added. They can be tail states, and they and the film's own traps can lie on the miscoordinated atoms that a fast quench leaves. U is the level at which a charge gains an electron less that at which it loses one. It is given only at sites where every carrier is on or beside the defect, and the spin on the P changes in both steps with no bond between anions made or broken, so its mean needn't be the difference of the mean levels. A carrier counts as spread if under about half of it lies in a sphere of 15 atoms' volume. So small a cell can't hold a shallow, hydrogen-like state. A state with no unpaired electron is spin-restricted. Each method has its own state of each charge, which is the lowest that it found, except that one with a spread carrier has to be 0.7 eV lower to count, and one with a carrier trapped elsewhere 0.5 eV. Charges that weren't tried can be lower, as the film itself can trap further carriers. A bond is any contact within 0.45 Å of the covalent radii's sum that no third atom bridges at over 80°. Formation energies have the Fermi level at the method's own valence edge, and exchange atoms with black P and α-Ga. They leave out what the glass itself gained, where undoing the defect shows a gain. If the P held all the change, its formal valence would be the charge plus 3.", "charges_tried": ["+2", "+1", "0", "−1"], "sites": 6, "levels": [{"charges": "+2/+1", "above_valence_edge_in_hse06_ev": {"mean": 3.96, "standard_deviation": 0.3, "sites": 2}, "below_conduction_edge_in_hse06_ev": {"mean": -0.18, "standard_deviation": 0.18, "sites": 2}, "above_valence_edge_by_site_in_hse06_ev": [4.17, null, null, null, null, 3.75], "above_valence_edge_in_r2scan_ev": {"mean": 2.91, "standard_deviation": 0.27, "sites": 2}, "notes_on_hse06": ["At 4 of the 6 sites there is no value, as a carrier is spread over the cell at charge +1.", "At 2 of the 6 sites it lies above the conduction edge, so charge +1 is at best metastable."]}, {"charges": "+1/0", "above_valence_edge_in_hse06_ev": {"mean": 2.33, "standard_deviation": 0.0, "sites": 2}, "below_conduction_edge_in_hse06_ev": {"mean": 1.45, "standard_deviation": 0.12, "sites": 2}, "above_valence_edge_by_site_in_hse06_ev": [2.34, null, null, null, null, 2.33], "above_valence_edge_in_r2scan_ev": {"mean": 1.58, "standard_deviation": 0.04, "sites": 2}, "notes_on_hse06": ["At 4 of the 6 sites there is no value, as a carrier is spread over the cell at charge +1."]}, {"charges": "0/−1", "above_valence_edge_in_hse06_ev": {"mean": 4.8, "standard_deviation": 0.34, "sites": 4}, "below_conduction_edge_in_hse06_ev": {"mean": -1.04, "standard_deviation": 0.3, "sites": 4}, "above_valence_edge_by_site_in_hse06_ev": [5.12, null, 4.68, 4.38, null, 5.01], "above_valence_edge_in_r2scan_ev": {"mean": 3.81, "standard_deviation": 0.3, "sites": 4}, "notes_on_hse06": ["At 4 of the 6 sites it lies above the conduction edge, so charge −1 is at best metastable.", "At 2 of the 6 sites there is no value, as a carrier is spread over the cell at charge −1.", "At 1 of the 6 sites the spin changes on the atoms beside the P, and hardly on the P itself."]}, {"charges": "+2/0", "above_valence_edge_in_hse06_ev": {"mean": 3.5, "standard_deviation": 0.36, "sites": 6}, "below_conduction_edge_in_hse06_ev": {"mean": 0.25, "standard_deviation": 0.36, "sites": 6}, "above_valence_edge_by_site_in_hse06_ev": [3.25, 3.86, 3.73, 3.23, 3.87, 3.04], "above_valence_edge_in_r2scan_ev": {"mean": 2.6, "standard_deviation": 0.35, "sites": 6}, "notes_on_hse06": ["At 2 of the 6 sites it lies above the conduction edge, so charge 0 is at best metastable."]}], "vertical_levels": [{"from_charge": "+1", "to_charge": "+2", "above_valence_edge_in_hse06_ev": {"mean": 0.57, "standard_deviation": 1.1, "sites": 2}, "below_conduction_edge_in_hse06_ev": {"mean": 3.21, "standard_deviation": 1.22, "sites": 2}, "above_valence_edge_by_site_in_hse06_ev": [-0.21, null, null, null, null, 1.35], "notes_on_hse06": ["At 1 of the 6 sites it lies within the valence band.", "At 4 of the 6 sites there is no value, as a carrier lay away from the defect, the orbital nearest the gap wasn't the defect's, the changed state wasn't found on it, or a calculation failed. The mean leaves such sites out."]}, {"from_charge": "+1", "to_charge": "0", "above_valence_edge_in_hse06_ev": {"mean": 3.97, "sites": 1}, "below_conduction_edge_in_hse06_ev": {"mean": -0.11, "sites": 1}, "above_valence_edge_by_site_in_hse06_ev": [3.97, null, null, null, null, null], "notes_on_hse06": ["At 1 of the 6 sites it lies within the conduction band.", "At 5 of the 6 sites there is no value, as a carrier lay away from the defect, the orbital nearest the gap wasn't the defect's, the changed state wasn't found on it, or a calculation failed. The mean leaves such sites out."]}, {"from_charge": "0", "to_charge": "+1", "above_valence_edge_in_hse06_ev": {"mean": 0.53, "standard_deviation": 0.15, "sites": 5}, "below_conduction_edge_in_hse06_ev": {"mean": 3.23, "standard_deviation": 0.1, "sites": 5}, "above_valence_edge_by_site_in_hse06_ev": [0.68, 0.33, 0.66, null, 0.55, 0.45], "notes_on_hse06": ["At 1 of the 6 sites there is no value, as a carrier lay away from the defect, the orbital nearest the gap wasn't the defect's, the changed state wasn't found on it, or a calculation failed. The mean leaves such sites out."]}, {"from_charge": "−1", "to_charge": "0", "above_valence_edge_in_hse06_ev": {"mean": 2.32, "standard_deviation": 0.35, "sites": 4}, "below_conduction_edge_in_hse06_ev": {"mean": 1.43, "standard_deviation": 0.43, "sites": 4}, "above_valence_edge_by_site_in_hse06_ev": [1.82, null, 2.46, 2.63, null, 2.39], "notes_on_hse06": ["At 2 of the 6 sites there is no value, as a carrier lay away from the defect, the orbital nearest the gap wasn't the defect's, the changed state wasn't found on it, or a calculation failed. The mean leaves such sites out."]}], "u_by_charge_in_hse06_ev": {"+1": {"mean": -1.63, "standard_deviation": 0.29, "sites": 2}, "0": {"mean": 2.73, "standard_deviation": 0.07, "sites": 2}}, "states_in_hse06": [{"charge": "+2", "sites_where_it_is_the_lowest_of_the_charges_tried_somewhere_in_the_gap": 6, "sites_by_unpaired_electrons": {"0": 6}, "bonds_of_the_added_P": {"O": {"mean_number": 4.2, "mean_length_angstrom": 1.57}}, "formation_energy_in_r2scan_ev": {"mean": -3.66, "standard_deviation": 0.95, "sites": 6}}, {"charge": "+1", "sites_by_where_its_carriers_lie": {"some spread over the cell": 4, "on or beside the defect": 2}, "sites_where_it_is_the_lowest_of_the_charges_tried_somewhere_in_the_gap": 0, "sites_by_unpaired_electrons": {"1": 2}, "sites_by_element_with_most_spin": {"P": 2}, "spin_on_the_added_P_where_the_state_has_unpaired_electrons": {"mean": 0.52, "standard_deviation": 0.1, "sites": 2}, "bonds_of_the_added_P": {"O": {"mean_number": 4.0, "mean_length_angstrom": 1.71}}, "formation_energy_in_r2scan_ev": {"mean": 0.02, "standard_deviation": 0.97, "sites": 2}}, {"charge": "0", "sites_by_where_its_carriers_lie": {"on or beside the defect": 6}, "sites_where_it_is_the_lowest_of_the_charges_tried_somewhere_in_the_gap": 4, "sites_by_unpaired_electrons": {"0": 6}, "bonds_of_the_added_P": {"O": {"mean_number": 3.0, "mean_length_angstrom": 1.61}, "Ga": {"mean_number": 0.5, "mean_length_angstrom": 2.41}}, "formation_energy_in_r2scan_ev": {"mean": 1.53, "standard_deviation": 0.5, "sites": 6}}, {"charge": "−1", "sites_by_where_its_carriers_lie": {"on or beside the defect": 4, "some spread over the cell": 2}, "sites_where_it_is_the_lowest_of_the_charges_tried_somewhere_in_the_gap": 0, "sites_by_unpaired_electrons": {"1": 4}, "sites_by_element_with_most_spin": {"Ga": 2, "P": 2}, "spin_on_the_added_P_where_the_state_has_unpaired_electrons": {"mean": 0.4, "standard_deviation": 0.28, "sites": 4}, "bonds_of_the_added_P": {"O": {"mean_number": 2.5, "mean_length_angstrom": 1.59}, "Ga": {"mean_number": 0.5, "mean_length_angstrom": 2.39}}, "formation_energy_in_r2scan_ev": {"mean": 5.45, "standard_deviation": 0.65, "sites": 4}}], "film": {"cells": 6, "atoms_in_a_cell": {"Ga": 42, "O": 63}, "atoms_of_all_its_cells_by_number_of_bonds_in_r2scan": {"Ga": {"4": 111, "5": 120, "6": 21}, "O": {"2": 10, "3": 322, "4": 46}}, "density_in_r2scan_rvv10_g_per_cm3": 5.35, "static_dielectric_constant_in_r2scan": 11.3, "electronic_dielectric_constant_in_r2scan": 3.55, "gap_in_hse06_ev": 3.75, "gap_in_r2scan_ev": 2.55, "cells_found_to_trap_one_hole_stably_with_nothing_added_in_hse06": "6 of 6", "level_of_that_hole_above_valence_edge_in_hse06_ev": {"mean": 0.84, "standard_deviation": 0.19, "sites": 6}, "cells_found_to_trap_one_electron_stably_with_nothing_added_in_hse06": "0 of 6"}, "run_times": ["a batch of r²SCAN relaxations in our DFT code, 117 runs (105 atoms): 14 to 1,221 s each on 16 vCPUs (AMD EPYC, Intel Xeon).", "a batch of r²SCAN single points in our DFT code, 6 runs (105 atoms): 9 to 13 s each on 16 vCPUs (AMD EPYC).", "a batch of HSE06 relaxations in our DFT code, 38 runs (105 atoms): 87 to 988 s each on 16 vCPUs (AMD EPYC).", "a batch of HSE06 single points in our DFT code, 12 runs (105 atoms): 29 to 578 s each on 16 vCPUs (AMD EPYC)."]}